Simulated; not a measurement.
{"formula": "AcMg2Pt", "space_group": "Cmcm", "property": "optical response and colour of a metal", "method": {"name": "r²SCAN", "program": "dft", "known_error": "In our tests on 21 metals, its reflectance near 633 nm missed the measured one by 4 percentage points in the median, but by 19 to 28 in copper, TiN and AuAl₂, and in an earlier test by 38 in VN."}, "notes": ["The spectrum is that of independent particles, without local fields or spin–orbit coupling. The free electrons' damping isn't calculated, but taken as 0.1 eV. The transitions between bands are smeared by 0.1 eV, and their lifetimes, which would smooth peaks and dips, are left out.", "A reflectance is a flat surface's at normal incidence, and the colour is that of its mirror reflection in daylight. They and ε are means over polarisations. The film is free-standing and has that mean ε, and the sunlight is AM1.5G. The sphere is far smaller than the wavelength, and a value for a range is a mean over photon energy. The dip is the lowest clear local minimum from 390 to 750 nm, and its place is only rough.", "The lowest plasmon is taken as the first energy at which ε₁ rises through zero with an ε₂ under 2, or under 5 if that zero is sharp. The strongest peak of energy loss can lie far higher. Over 8 eV ε₁ often grazes zero, so the plasmon can be many eV wide, and another zero could have counted. Its energy hasn't been tested against measurement."], "values": {"unscreened_plasma_energy_of_free_electrons_eV": 3.42, "least_unscreened_plasma_energy_over_polarisations_eV": 2.35, "polarisation_of_plasmon_and_onset": "along a", "lowest_plasmon_eV": 10.06, "interband_onset_eV": null, "reflectance_percent": {"450 nm": 58, "550 nm": 59, "633 nm": 57, "650 nm": 57}, "permittivity_at_633_nm": {"ε1": -2.9, "ε2": 19}, "dip_in_reflectance": {"wavelength_nm": 610, "reflectance_percent": 56}, "interband_ε2": {"0.5 eV": 66, "0.75 eV": 50, "1 eV": 35, "1.25 eV": 24, "1.5 eV": 21, "2 eV": 19, "3 eV": 9.2, "5 eV": 4.0}, "plasmonic_quality_−ε1/ε2_at_633_nm": 0.15, "colour_CIELAB": {"L*": 81, "a*": -3, "b*": 0, "C*": 3}, "sunlight_absorbed_by_an_opaque_piece_percent": 39, "daylight_through_a_10_nm_film_percent": 23, "width_of_hyperbolic_range_eV": 0.0, "absorption_of_a_small_sphere_in_water_um2_per_um3": {"400 to 700 nm": 19, "700 to 1350 nm": 5.7}, "mean_interband_ε2_from_800_to_2500_nm": 37}, "structure": {"cell": {"a": 4.36, "b": 10.931, "c": 8.368}, "sites": [["Ac", "4c", 0, 0.0567, 0.25], ["Mg", "8f", 0, 0.3366, 0.0573], ["Pt", "4c", 0, 0.7734, 0.25]], "relaxed_in": "r²SCAN", "starting_structure": "a calculated one from the Open Quantum Materials Database"}, "ground_state": {"method": "r²SCAN", "program": "dft", "energy_above_hull_meV_per_atom": 0, "magnetic_order": "none"}, "notes_on_the_results": {"notes": ["The free electrons' plasma energy is 3.42 eV (4.4 along a, 2.3 along b and 3.2 along c). The plasmon is given for light polarised along a, where the crystal conducts best. With the transitions between bands, the lowest plasmon lies at 10.06 eV, where that polarisation's ε₁ rises through zero and ε₂, with the free electrons' part, is 0.84.", "For light polarised along a, the ε₂ of the transitions between bands is already over 1 at 0.3 eV, the lowest energy that is looked at, so no onset is given. A clear window, in which it stays under 1 just above the plasmon, is looked for only where the plasmon lies under 5 eV.", "At 633 nm, depending on the polarisation, it reflects 60% along a, 57% along b and 54% along c, a contrast of 6 points.", "The absorption of a small sphere of it in water has no strong, clear peak between 0.5 and 5 eV, but rises to 118 μm² per μm³ by 5 eV. The sphere's plasmon needs ε₁ near −3.5 and a small ε₂.", "From 1.22 eV to 1.84 eV, ε₁ is negative for one polarisation and positive for another, and that is the widest of several such stretches. But to count as hyperbolic it has to be larger in size than ε₂ in both, and no such range is 0.05 eV wide. Within that stretch it comes nearest at 1.44 eV, where ε is −9.7 + 19i along a, 4.7 + 26i along b and −5.0 + 20i along c."]}, "run_times": {"this_property": ["r²SCAN single point with independent-particle optics (8 atoms, 288 k-points, 90 empty bands, k·p interpolation between the k-points): 34 min on 4 vCPUs (Intel Xeon)."]}}